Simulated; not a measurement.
{"formula": "NaHfCl14", "space_group": "P1", "property": "refractive index and optical absorption", "method": {"name": "r²SCAN+rVV10 by independent particles, moved to HSE06's gap, without excitons, local fields, phonons or spin–orbit coupling", "program": "dft", "known_error": "We have no test on magnets, and in our tests on 54 other crystals with direct gaps over 1.2 eV, it missed the refractive index measured below the gap by 3% on average."}, "notes": ["The onsets share the error of HSE06's gap. We have no test on such magnets, and in our tests on 44 magnetic insulators of 3d metals HSE06 missed the measured gap by 0.7 eV on average.", "Coordinates of k are in the reciprocal axes of the conventional cell.", "The remaining notes are on the crystal's structure and ground state.", "Where the moments lie on non-metals, the gap in r²SCAN+rVV10 can be far narrower than a hybrid functional's.", "r²SCAN+rVV10 can choose the wrong magnetic order, or give one to a crystal that really has none."], "caution": "Some of these results are doubtful; see the notes after them.", "structure": {"cell": {"a": 7.361, "b": 7.176, "c": 9.618, "alpha": 82.59, "beta": 72.91, "gamma": 71.65}, "sites": [["Na", "1a", 0, 0, 0], ["Hf", "1a", 0.464, 0.0139, 0.0647], ["Cl", "1a", 0.1246, 0.1383, 0.7029], ["Cl", "1a", 0.0433, 0.6605, 0.6977], ["Cl", "1a", 0.1287, 0.2656, 0.1236], ["Cl", "1a", 0.2143, 0.6289, 0.8328], ["Cl", "1a", 0.2853, 0.7592, 0.1229], ["Cl", "1a", 0.3462, 0.0793, 0.332], ["Cl", "1a", 0.4268, 0.5342, 0.3566], ["Cl", "1a", 0.4725, 0.0087, 0.8148], ["Cl", "1a", 0.5146, 0.355, 0.5192], ["Cl", "1a", 0.6354, 0.2616, 0.0139], ["Cl", "1a", 0.7082, 0.9417, 0.4369], ["Cl", "1a", 0.8449, 0.6544, 0.4555], ["Cl", "1a", 0.7563, 0.7617, 0.0879], ["Cl", "1a", 0.8941, 0.2343, 0.6124]], "relaxed_in": "r²SCAN+rVV10", "starting_structure": "a calculated one from the Alexandria database"}, "values": {"refractive_index_at_long_wavelengths": 2.0, "electronic_permittivity": 4.12, "refractive_index_at_589_nm": 1.68, "refractive_index_at_589_nm_by_polarisation": {"at 40° from a": 1.65, "at 53° from c": 1.62, "at 13° from b": 1.75}, "birefringence_at_long_wavelengths": 0.79, "birefringence_at_589_nm": 0.133, "abbe_number": null, "onset_of_direct_absorption_at_1_per_μm_eV": 1.33, "onset_above_band_gap_eV": 0.05, "onset_of_direct_absorption_at_10_per_μm_eV": 1.51, "direct_absorption_at_589_nm_per_μm": 14, "efficiency_of_an_ideal_solar_cell_0.5_μm_thick_by_direct_absorption_percent": 28.5}, "ground_state": {"method": "r²SCAN+rVV10", "program": "dft", "energy_above_hull_meV_per_atom": 88, "magnetic_order": "ferromagnetic", "kind_of_order_is_decided_in_this_method": false}, "notes_on_the_results": {"notes": ["Every transition is moved up by 0.76 eV, which makes the least direct gap 1.33 eV, as in HSE06. The band gap in HSE06 is 1.28 eV, and without a phonon or the flip of a spin nothing is absorbed between the two.", "The transition across r²SCAN+rVV10's least direct gap, at the zone-boundary point k = (0, 0.5, 0.5), is weak: its Kane energy 2|p|²/m is 0.02 eV, as a mean over polarisations. No transition at that point up to 3.0 eV higher has a mean Kane energy of 1 eV.", "Up to 8 eV, the mean ε₂, smoothed by 0.1 eV, has 5 peaks, of which the lowest in energy and the most prominent are 3.2 at 1.5 eV, 2.3 at 2.0 eV, 2.5 at 4.5 eV and 3.1 at 6.4 eV.", "Light of 589 nm lies above the direct gap, so the index there is the real part of a complex one, which we haven't tested and which can change fast with the wavelength. The mean index doesn't rise from 656 nm to 486, where it is 1.96 and 1.60, so it has no Abbe number.", "The mean indices, the absorption, its onsets and the efficiency are from n and k averaged over the three principal polarisations, whose permittivities are the eigenvalues of the complex tensor. The electronic permittivity is the mean of those eigenvalues in the static limit, and so needn't be the mean index squared. At 589 nm the three polarisations have indices of 1.62, 1.69 and 1.72, and coefficients 4πk/λ of 0.54, 40 and 1.1 per μm. The principal polarisations aren't all linear here, so their indices differ from those of linear ones, which give the birefringence. Where the polarisations differ much, a real film or powder can be far from their mean, depending on its grains' size and orientation. Strong transitions at lower photon energies push at least one polarisation's ε₁ near or below zero there. Local fields and those transitions' lifetimes would move and weaken that resonance, so the values at this wavelength are only rough.", "Sunlight (AM1.5G) offers 36.3 mA/cm² above the band gap of 1.28 eV, of which a film 500 nm thick on a mirror, with no reflection at its front, absorbs 31.4. With only the radiative loss of a perfect absorber with that gap, a film's efficiency would be 28.5%. That is as uncertain as the absorption near the edge.", "The shift exceeds the gap that it corrects, so the strength of the absorption near the edge is uncertain. Where that absorption is strong, the index is uncertain too, even at long wavelengths. In a magnet one shift for all transitions is crude, and those within an ion's own shell, which colour many such crystals, are missing. Local fields would lower the index and the absorption most for light polarised perpendicular to its chains.", "The remaining notes are on the crystal's structure and ground state.", "The crystal's relaxation moved far from the starting structure.", "The magnetic order is undecided, since the lowest states are too close to rank with confidence."]}, "run_times": {"this_property": ["HSE06 single point with band energies (16 atoms, 18 k-points, bands at 8 k-points, spin-polarised): 3.0 min on 16 vCPUs (Intel Xeon).", "r²SCAN+rVV10 single point with independent-particle optics (16 atoms, 100 k-points, 50-point k-mesh for the optics, 154 bands, k·p interpolation between the k-points, spin-polarised): 3.1 min on 16 vCPUs (Intel Xeon).", "r²SCAN+rVV10 single point with independent-particle optics (16 atoms, 100 k-points, 1 k-point for the optics, 31 empty bands, spin-polarised): 2.9 min on 16 vCPUs (Intel Xeon).", "Together these used 2.4 vCPU-hours."]}}